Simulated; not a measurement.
{"formula": "Sc4FeRh", "space_group": "C2/c", "property": "electric field gradients and quadrupole couplings", "method": {"name": "r²SCAN", "program": "dft", "known_error": "In our tests on 74 crystals, none a known magnet or with a U, 83 quadrupole couplings lay typically 10% from the measured ones, but small ones can be far off, and in four salts with nearly degenerate d orbitals Fe's Mössbauer splittings were mostly 1.6 to 3 times too large."}, "notes": ["The gradients are for atoms at rest. Vzz is the tensor's principal value of largest size. A coupling is the size of eQVzz/h, for the isotope's tabulated quadrupole moment Q (Stone, IAEA, INDC(NDS)-0833, 2021). A site's number counts its element's sites in the structure's order.", "The gradients are those of the magnetic state, whose order, uneven filling of the orbitals or slight distortion can give a site a gradient or an asymmetry that the structure's symmetry forbids. Where it makes a site's atoms differ, the largest is given. An NQR line leaves out the hyperfine field of that order, which would split it.", "The remaining notes are on the crystal's structure and ground state.", "r²SCAN puts the magnetic metals Cr, Fe and Co too low in energy beside many of their compounds, so one that has been made can seem unstable, most of all where that element is among its competing phases.", "r²SCAN can give a metal moments that are too large, or that the real one lacks, and can choose the wrong order."], "caution": "Some of these results are doubtful; see the notes after them.", "structure": {"cell": {"a": 8.258, "b": 12.191, "c": 5.523, "beta": 120.57}, "sites": [["Sc", "8f", 0.128, 0.1773, 0.0978], ["Sc", "8f", 0.1973, 0.4364, 0.2797], ["Fe", "4e", 0, 1.0012, 0.25], ["Rh", "4e", 0, 0.64, 0.25]], "relaxed_in": "r²SCAN", "starting_structure": "a calculated one from the Alexandria database"}, "values": {"sites": {"Sc1": {"Vzz_1e21_V_per_m2": 2.01, "asymmetry": 0.93, "Vzz_axis": "at 90° to its shortest bond (to Fe)", "isotope": "45Sc", "quadrupole_coupling_size_MHz": 10.7, "highest_NQR_line_MHz": 2.08}, "Sc2": {"Vzz_1e21_V_per_m2": -2.8, "asymmetry": 0.78, "Vzz_axis": "at 12° to its shortest bond (to Fe)", "isotope": "45Sc", "quadrupole_coupling_size_MHz": 14.9, "highest_NQR_line_MHz": 2.98}, "Fe": {"Vzz_1e21_V_per_m2": -3.74, "asymmetry": 0.15}, "Rh": {"Vzz_1e21_V_per_m2": 6.58, "asymmetry": 0.81}}}, "ground_state": {"method": "r²SCAN", "program": "dft", "energy_above_hull_meV_per_atom": 107, "magnetic_order": "antiferromagnetic"}, "notes_on_the_results": {"notes": ["At Fe and Rh, a coarser mesh of k-points may change the gradient by up to a quarter, or by 0.04 × 10²¹ V/m² where it is small.", "Where the asymmetry is near 1, Vzz's sign and axis say little."]}, "run_times": {"this_property": ["r²SCAN single point with electric field gradients, with its SCF unconverged, 2 runs (24 atoms, spin-polarised): 9.3 min (216 k-points) and 22 min (432 k-points) on 16 vCPUs (AMD EPYC).", "r²SCAN single point with electric field gradients, 2 runs (24 atoms, spin-polarised): 4.1 min (216 k-points) and 7.5 min (432 k-points) on 16 vCPUs (AMD EPYC).", "Together these used 11 vCPU-hours."]}}